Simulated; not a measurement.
{"step": "CH3CCH2N(CH3)CH3* → N(CH3)2* + CH3CCH2*", "face": "NiSi(111)", "about": "Part of a network of reactions for the thermal atomic layer deposition of NiSi on itself. The slab was cut from the crystal at rev-vdW-DF2's lattice (a = 5.156, b = 3.364, c = 5.600 Å), and is 8.2 Å thick, with its lowest 57% of atoms held and Ni and Si outermost. In rev-vdW-DF2 it had the lowest surface energy, by only 1 to 3%, of 39 endings of 9 low-index faces that aren't polar, each in its smallest cell, at chemical potentials midway between those of the film's equilibria with its two neighbouring solids. In rev-vdW-DF2's tests of this slab with Cl, CO and an adatom, a finer k-mesh than the energies' moved an energy of adsorption by up to 0.01 eV (0.8%), a wider cell (where the site was the same) by 0.009 eV (0.7%), and more held layers by 0.03 eV (2.3%), where the percentages are of those energies' mean size.", "method": "Plane-wave PAW DFT in our DFT code. rev-vdW-DF2 made the structures and vibrations, from starts that learned potentials proposed, and r²SCAN+rVV10, optB88-vdW and RPBE are single points on those structures. optB88-vdW is close kin to rev-vdW-DF2, so their agreement shows little, and RPBE has no dispersion, so it binds large fragments too weakly. A star marks what is adsorbed. Each fragment is alone in its cell on a clean face, where a film that grows is crowded and rough. Energies are electronic, with no zero-point energy unless they say so. The slab is Ni42Si48, with its lowest 51 atoms held, in a cell of 1.16 nm² by 25 Å, with a dipole correction. Its k-mesh is 2×2 shifted for structures and 3×3 shifted for energies, which are extrapolated from a Gaussian smearing of 0.2 eV. Each energy had a search for lower electronic states. rev-vdW-DF2's also tested for a magnet, and the other methods have spin only where it found one. Wavenumbers are with the slab held still, so by the reduced mass the stretch of a bond to one of its atoms is too low, by up to about half where that atom is much the lighter. Reactants and products are each at their lowest found, and apart, from runs that aren't among those timed here. Atoms count as bonded within 1.22 times the sum of their covalent radii plus 0.1 Å, and hollows of different stacking aren't told apart.", "search": "The learned potential PET-MAD began 18 scans and 40 guesses with the bonds half made, and refined the lowest, which it also tried at 24 other places. Another learned potential climbed from 32 copies of the lowest tops. DFT tried 4 of the lowest paths, and a lower one may exist. Moves between sites and conformers are taken to be faster than the step. One calculator jumped between all these structures, which is the likely cause of any warning on its trajectory's energy.", "known_errors": ["Against 15 barriers of small molecules on Ru, Rh, Ir and NiAl, derived from measurements (three are those of functionals that match molecular beams, one of them RPBE), the mean absolute error was 0.41 eV (46% of the mean size) in rev-vdW-DF2, 0.50 (55%) in r²SCAN+rVV10, 0.35 (39%) in optB88-vdW and 0.16 (18%) in RPBE. On average rev-vdW-DF2 put the 7 from the gas 0.56 eV (77%) too low, the 5 splittings on the surface 0.29 eV (31%) too low and the 3 recombinations 0.28 eV (22%) too high. In rev-vdW-DF2, 29 differences between them of over 0.2 eV (0.87 on average) were 58% off, and 86% had the right sign. So rev-vdW-DF2 missed our pass mark (0.2 eV and 25%, with differences under 50% off and 85% right in sign). RPBE met it. Trends between faces are barely tested. No measured case had a halogen, a precursor or a large ligand, or was on Mo or a silicide.", "A random 162 steps were searched again on PET-MAD alone, about three times as hard and from another seed. In rev-vdW-DF2 its top was over 0.1 eV lower (about 14% of a typical barrier) in 24, and that much higher in 11. Only 10 of the lower ones were converged saddles that lead to the products, and those were at most 0.5 eV lower.", "As a test of the program alone, VASP made r²SCAN+rVV10 single points on the same structures for 1099 steps of smaller fragments without spin. Its barriers differed from our DFT code's by a mean 0.004 eV (0.6% of their mean size), and by at most 0.03."], "outcome": "The top is a saddle that was converged on DFT's forces, with a negative curvature along its mode. DFT relaxations from its two sides gave the structures before and after it. Those could stop at 0.05 eV/Å, so either may be a shelf and no true minimum.", "top_above_the_reactants_eV": {"rev-vdW-DF2": 1.02, "r²SCAN+rVV10": 1.14, "optB88-vdW": 0.93, "RPBE": 0.87, "range": "0.27 eV, 27% of their mean size (0.21 eV without RPBE)"}, "reaction_energy_eV": {"rev-vdW-DF2": -0.96, "r²SCAN+rVV10": -1.06, "optB88-vdW": -1.02, "RPBE": -1.29, "range": "0.33 eV, 30% of their mean size (0.10 eV without RPBE)", "signs": "agree"}, "rates": {"about": "By transition-state theory, at kT/h over the highest in free energy of the top and the two sides, with no tunnelling, diffusion or count of equivalent paths. Where two fragments meet, a constant is per site, and is to be multiplied by both coverages. The adsorbate's atoms vibrate harmonically on a rigid slab, with imaginary modes and those under 50 cm⁻¹ raised to that, which understates the entropy of what is loosely bound.", "°C": [200, 300, 400], "forward": {"rev-vdW-DF2_zero_point_change_to_the_top_eV": -0.12, "rev-vdW-DF2_prefactor_over_the_top_at_300_°C_per_s": "1.2e+14", "log10_rate_constant_per_s": {"rev-vdW-DF2": [4.4, 6.2, 7.4], "r²SCAN+rVV10": [3.1, 5.1, 6.5], "optB88-vdW": [5.4, 7.0, 8.1], "RPBE": [6.0, 7.5, 8.6], "range": [2.9, 2.4, 2.1], "range_without_RPBE": [2.3, 1.9, 1.6]}}, "backward": {"rev-vdW-DF2_zero_point_change_to_the_top_eV": 0.02, "rev-vdW-DF2_prefactor_over_the_top_at_300_°C_per_s": "2.7e+12", "log10_rate_constant_per_s": {"rev-vdW-DF2": [-8.9, -5.1, -2.5], "r²SCAN+rVV10": [-11.3, -7.1, -4.2], "optB88-vdW": [-8.5, -4.8, -2.3], "RPBE": [-10.8, -6.7, -3.9], "range": [2.8, 2.3, 1.9], "range_without_RPBE": [2.8, 2.3, 1.9]}}}, "in_rev-vdW-DF2": {"apart": {"CH3CCH2N(CH3)CH3*": "C to 2 Si; N to 1 Si", "CH3CCH2*": "C to 1 Si; C to 2 Si", "N(CH3)2*": "N to 1 Si"}, "along_the_path": {"before": {"eV_against_the_top_on_the_structures_mesh": -0.67, "parting_C6–N9_Å": 1.51, "bonded": "C to 1 Ni and 1 Si; N to 1 Si"}, "top": {"eV_against_the_top_on_the_structures_mesh": 0.0, "parting_C6–N9_Å": 2.07, "bonded": "C to 1 Si; N to 1 Si"}, "after": {"eV_against_the_top_on_the_structures_mesh": -0.66, "parting_C6–N9_Å": 3.7, "bonded": "C to 1 Si; N to 1 Si"}}, "at_the_top": {"bonds_to_the_slab_Å": {"C5–Si(s)": [1.85], "N9–Si(s)": [1.88]}, "own_bonds_Å": {"C1–C5": 1.52, "C5–C6": 1.4, "N9–C10": 1.46, "N9–C14": 1.47}, "bader_charge_e": -1.2, "bader_charges_e": {"C1": 0.04, "C5": -0.79, "C6": 0.04, "N9": -1.21, "C10": 0.3, "C14": 0.3}, "work_function_eV": {"clean": 4.92, "with_it": 4.05}, "largest_move_of_a_slab_atom_Å": 0.26, "wavenumbers_cm-1": "314i 60 86 93 121 148 207 221 255 267 288 292 320 345 448 498 537 818 887 926 978 1002 1015 1039 1064 1118 1130 1169 1200 1282 1356 1377 1400 1412 1420 1427 1428 1432 1443 1448 2883 2893 2909 2949 2953 2961 2964 2986 3004 3011 3038", "structure_Å": "C1 0.00 0.00 2.69; H2 0.10 -0.94 3.25; H3 0.94 0.16 2.15; H4 -0.08 0.82 3.43; C5 -1.20 -0.02 1.77; C6 -2.45 -0.39 2.29; H7 -3.38 -0.03 1.84; H8 -2.53 -0.57 3.37; N9 -2.99 -2.33 1.83; C10 -4.33 -2.54 2.37; H11 -5.05 -1.84 1.92; H12 -4.31 -2.37 3.46; H13 -4.69 -3.57 2.20; C14 -2.01 -3.14 2.57; H15 -2.17 -4.22 2.41; H16 -1.00 -2.89 2.24; H17 -2.12 -2.92 3.65; Si(s) -1.13 0.65 0.05; Si(s) -2.71 -2.36 -0.04"}}, "run_times": ["a search for a fragment's poses with the learned potential PET-MAD (107 atoms): 638 s on 16 vCPUs (AMD EPYC).", "a search for a step's saddles with the learned potential PET-MAD (107 atoms): 2,326 s on 16 vCPUs (Intel Xeon).", "rev-vdW-DF2 search for a saddle and its ends in our DFT code, with the learned potential PET-MAD choosing the steps, 2 runs (107 atoms): 355 to 861 s each on 16 vCPUs (AMD EPYC).", "rev-vdW-DF2 relaxation of a slab in our DFT code (90 atoms): 40 s on 16 vCPUs (AMD EPYC).", "rev-vdW-DF2 single point on a slab in our DFT code, with a search for lower electronic states, 3 runs (90 to 107 atoms): 27 to 422 s each on 16 vCPUs (AMD EPYC, Intel Xeon).", "r²SCAN+rVV10 single point on a slab in our DFT code, with a search for lower electronic states, 2 runs (90 to 107 atoms): 126 to 217 s each on 16 vCPUs (AMD EPYC, Intel Xeon).", "optB88-vdW single point on a slab in our DFT code, with a search for lower electronic states, 2 runs (90 to 107 atoms): 44 to 91 s each on 16 vCPUs (AMD EPYC).", "RPBE single point on a slab in our DFT code, with a search for lower electronic states, 2 runs (90 to 107 atoms): 29 to 60 s each on 16 vCPUs (AMD EPYC).", "searches for saddles and their ends with a learned potential, and not DFT (107 atoms): 20 s on one shared H100.", "rev-vdW-DF2 force constants of an adsorbate by finite differences in our DFT code, 3 runs (107 atoms): 516 to 1,560 s each on 16 vCPUs (AMD EPYC, Intel Xeon)."]}